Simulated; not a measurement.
{"formula": "CaRh2Zn2", "space_group": "P4/mbm", "property": "plasma frequency and Fermi velocity", "method": {"name": "r²SCAN", "program": "The DFT code and BoltzTraP2 26.3.1", "known_error": "In our tests on 28 metals, its plasma frequencies missed the measured ones by 13% in the median and were mostly too high, most of all in the magnets Fe and FeSn, at 1.7 and 2.6 times the measured."}, "notes": ["BoltzTraP2 interpolated the bands from 840 irreducible k-points. The sums over the Fermi surface are at 300 K, without spin–orbit coupling. The plasma frequency is Drude's, unscreened. All electrons are taken to have one mean free path λ, which isn't calculated. Correlations that make electrons heavier are left out."], "values": {"plasma_frequency_eV": 3.87, "rms_fermi_velocity_1e5_m_per_s": 5.2, "resistivity_times_mean_free_path_1e-16_ohm_m2": 17.7, "lowest_plasma_frequency_eV": 3.52, "highest_plasma_frequency_eV": 4.48, "resistivity_times_mean_free_path_along_best_axis_1e-16_ohm_m2": 13.7, "resistivity_times_mean_free_path_along_worst_axis_1e-16_ohm_m2": 20.8}, "structure": {"cell": {"a": 7.267, "c": 3.003}, "sites": [["Ca", "2a", 0, 0, 0], ["Rh", "4h", 0.1649, 0.6649, 0.5], ["Zn", "4g", 0.3723, 0.8723, 0]], "relaxed_in": "r²SCAN", "starting_structure": "a calculated one from the Alexandria database"}, "ground_state": {"method": "r²SCAN", "program": "dft", "energy_above_hull_meV_per_atom": 95, "magnetic_order": "none"}, "notes_on_the_results": {"notes": ["The plasma frequency is 3.52 eV in the ab plane and 4.48 along c, with a root mean square of 3.87. On their own k-mesh, these sums have 0.34 states per eV and atom at the Fermi level.", "The resistivity times λ is 20.8 × 10⁻¹⁶ Ω m² in the ab plane and 13.7 along c, with a harmonic mean of 17.7."]}, "run_times": {"this_property": ["r²SCAN single point with band energies (10 atoms, 288 k-points, bands at 60 k-points): 21 s on 4 vCPUs (AMD EPYC).", "r²SCAN single point with band energies, 6 runs (10 atoms, 288 k-points): from 9 s (bands at 330 k-points) to 19 s (bands at 840 k-points) on 16 vCPUs (AMD EPYC), summing to 83 s.", "BoltzTraP2, band interpolation and Boltzmann transport, 4 runs (10 atoms): from 4 s (7 bands, 60 irreducible k-points) to 9 s (8 bands, 840 irreducible k-points) on 4 vCPUs (AMD EPYC), summing to 22 s.", "Together these used 25 vCPU-minutes."]}}